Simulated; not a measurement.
{"material": "amorphous Zn₇₁Ga₁₅In₁₄ oxide", "nominal_atomic_percent": {"Ga": 6.99, "In": 6.53, "O": 53.38, "Zn": 33.1}, "how_its_cells_were_made": "The learned potential PET-MAD-S 1.6 cooled 6 melts of about 103 atoms (starting temperature 2400 to 2600 K) at 54 to 160 K/ps, with its pressure corrected to DFT's, to 45% of their starting temperature, and then to 300 K in a few ps. VASP, in r²SCAN+rVV10 without spin, then relaxed each glass's atoms and volume at 0 K. Springs kept the hot anions from pairing. So fast a quench leaves more disorder than a real glass has, and the composition may really crystallise or unmix.", "cell": "Number 6 of 6. One cell's values scatter about the glass's.", "atoms_in_the_cell": {"Ga": 7, "In": 7, "O": 55, "Zn": 34}, "structure": {"method": "A learned potential's quench, last relaxed in r²SCAN+rVV10 by our DFT code.", "cubic_cell_side_angstrom": 10.859, "positions_angstrom": {"Ga": [[0.51, 3.24, 7.16], [1.4, 9.52, 5.94], [3.66, 8.32, 0.98], [0.87, 9.66, 1.48], [3.92, 4.0, 8.96], [4.23, 10.36, 4.16], [9.73, 8.95, 4.08]], "In": [[2.04, 4.19, 4.38], [8.53, 4.62, 6.5], [10.62, 4.72, 1.48], [0.61, 6.68, 6.54], [9.67, 7.64, 0.63], [6.46, 5.47, 8.78], [3.08, 1.4, 6.84]], "O": [[1.37, 3.5, 0.84], [4.55, 5.08, 7.59], [5.76, 0.13, 5.07], [4.88, 8.61, 4.2], [3.7, 5.62, 4.67], [6.02, 3.33, 4.76], [5.52, 3.68, 9.79], [3.21, 6.64, 1.74], [2.7, 2.81, 8.42], [10.74, 10.23, 5.05], [5.33, 7.14, 9.45], [1.02, 9.49, 7.69], [6.82, 3.79, 1.66], [4.63, 1.33, 0.06], [6.37, 6.26, 2.74], [4.41, 8.35, 6.95], [9.71, 6.23, 7.57], [10.72, 8.38, 2.57], [7.05, 0.66, 1.91], [3.03, 5.17, 10.05], [1.8, 7.86, 5.17], [2.48, 9.1, 2.2], [9.1, 6.09, 1.98], [7.86, 6.3, 10.28], [2.66, 10.71, 5.21], [4.08, 0.33, 8.28], [8.75, 4.56, 4.4], [7.69, 9.18, 6.65], [5.37, 8.93, 1.31], [10.74, 5.98, 10.65], [6.81, 1.49, 7.63], [8.11, 4.09, 8.53], [4.02, 3.86, 2.33], [7.83, 1.55, 10.33], [1.88, 6.92, 8.22], [0.18, 3.87, 8.88], [7.02, 6.02, 6.73], [9.39, 0.53, 8.06], [9.84, 7.43, 5.19], [0.84, 5.56, 3.19], [0.96, 1.44, 6.9], [1.27, 0.78, 10.19], [8.08, 8.88, 0.6], [4.07, 0.76, 2.87], [0.44, 0.29, 2.35], [9.71, 2.93, 6.4], [0.34, 8.91, 10.76], [3.45, 2.83, 5.34], [6.42, 10.01, 9.47], [3.28, 9.12, 10.18], [0.79, 2.58, 3.87], [7.97, 9.1, 3.69], [1.14, 4.7, 6.2], [9.67, 2.93, 2.0], [8.45, 1.33, 4.74]], "Zn": [[4.55, 5.76, 2.9], [7.64, 10.48, 8.02], [5.8, 1.39, 9.3], [3.14, 0.38, 10.04], [8.37, 7.46, 6.72], [3.77, 7.43, 5.36], [3.85, 6.86, 8.22], [7.42, 0.09, 3.68], [9.73, 0.84, 6.16], [6.57, 8.2, 10.47], [7.78, 10.66, 0.17], [2.87, 4.79, 1.04], [8.01, 2.3, 1.24], [1.69, 7.39, 3.06], [9.42, 5.29, 9.33], [0.34, 0.25, 8.59], [4.77, 4.38, 5.84], [7.03, 4.45, 3.51], [1.58, 8.56, 9.3], [4.75, 9.36, 8.63], [9.63, 2.78, 4.1], [1.28, 5.48, 9.38], [6.47, 8.21, 2.84], [5.98, 9.13, 5.91], [8.45, 2.21, 8.61], [4.54, 2.45, 3.67], [6.72, 1.75, 5.76], [1.35, 2.67, 9.9], [9.75, 6.1, 3.81], [7.33, 5.59, 1.11], [5.19, 3.1, 0.81], [0.6, 2.03, 1.78], [1.2, 0.71, 4.1], [5.24, 0.09, 1.42]]}}, "density": {"method": "The volume that VASP's r²SCAN+rVV10 gave after the learned potential's quench.", "known_error": "It was 4% from the measured density (root mean square) in 45 oxide glasses and dense films.", "g_per_cm3": 5.7}, "thermal_conductivity": {"method": "Calculated by the harmonic theory of Allen and Feldman, in r²SCAN+rVV10 without spin, by our plane-wave PAW DFT code. That relaxed the cell's atoms again at its volume, to 0.003 eV/Å, and found its force constants by perturbation theory, at 500 eV and Γ. They were interpolated to 4×4×4 wavevectors, with the long-ranged forces of the Born charges. A mode's diffusivity sums its couplings to the others by the heat flux, and we gave that sum's delta function a Gaussian's standard deviation of 0.9 meV, which is four spacings of the lower half of the modes. The modes have Bose–Einstein statistics, and the structure is frozen at every temperature. Anharmonicity, the long free paths of sound waves, any electrons' heat and a film's interfaces are left out.", "known_error": "It usually reads low, and it failed its check on films. For about 55 bulk oxide glasses at room temperature, it gave a median 0.8 of the measured value, and 0.65 to 1.1 for eight in ten. About a quarter of those were measured as diffusivities, which we multiplied by our own heat capacities. For 19 oxide and nitride films the median was 0.8 too, but that range was 0.5 to 1.6, and it predicted the changes between one laboratory's films no better than assuming none. In–Zn and In–Ga–Zn oxides read 0.45 to 0.75, and no oxide of Hf or Zr could be checked. Other temperatures are nearly unchecked, and the cold values can be much lower still, as Si₃N₄'s was at 100 K.", "at_300_k_w_per_m_k": 0.761, "along_x_y_and_z_at_300_k_w_per_m_k": [0.756, 0.806, 0.721], "by_temperature_w_per_m_k": {"100 K": 0.466, "150 K": 0.589, "200 K": 0.669, "250 K": 0.724, "300 K": 0.761, "400 K": 0.805, "500 K": 0.829, "600 K": 0.843}}, "dielectric_response": {"method": "Perturbation theory in r²SCAN+rVV10 by our DFT code, on a shifted 2×2×2 mesh, with the ions' part from the harmonic modes at Γ. One soft mode can dominate that part in a cell.", "known_error": "These weren't themselves checked against measurements. In 356 oxide cells both constants were a median 2% above those of a method in VASP, whose static constant erred by about 25% against measured oxides. That one was 1.6 to 1.8 times too high for five of nine films with much La or Zr, and only 0.4 to 0.6 of the four highest measured constants, those of Nb₂O₅, SrTa₂O₆, LaLuO₃ and a bismuth borate.", "electronic_dielectric_constant": 4.2, "static_dielectric_constant": 17.3, "mean_born_charges_e": {"Ga": 2.81, "In": 3.12, "O": -2.05, "Zn": 2.1}}, "notes_on_the_results": {"remarks": ["1 of the 6 melts showed Bragg peaks at first, and ended amorphous only when cooled again, faster."]}, "run_times": ["r²SCAN+rVV10 relaxation, perturbation theory with a field and Allen–Feldman sums in our DFT code (103 atoms): 701 s on 16 vCPUs (AMD EPYC)."]}